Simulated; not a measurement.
{"compound": "Mn(C11H12N)(CO)3", "formula": "C14H12MnNO3", "g_per_mol": 297.2, "ligands_with_charges_guessed_from_their_bond_lengths": {"C11H12N": "bound by 5 C", "CO": "bound by 1 C"}, "crystal": "The start is a measured structure (at 193 K, 2005, doi:10.1021/om0490435; COD 4060346). As it's used here, it's in P-1 and is made of molecules, with 2 C14H12MnNO3 in a primitive cell.", "method": "Plane-wave PAW DFT in VASP 6.6.1, at 520 eV, without spin–orbit coupling. rev-vdW-DF2 relaxed the crystal, with its cell and in its starting symmetry unless a mode at Γ proved clearly unstable, and the free molecule. r²SCAN-D4, r²SCAN+rVV10 and, in all but the dearest crystals, PBE0-D4 are single points on those structures. The compound is taken to stay this crystal and to evaporate whole: melting, other crystal forms, the loss of a ligand and decomposition weren't calculated, so a value doesn't show that it can be sublimed. Each molecule is in a cube that keeps it over 9 Å from its images, with a dipole correction. The crystal's k-mesh is 3×3×2 for its energies, in a primitive cell of 6.9×7.1×13.2 Å. PBE0's exact exchange is cut off at 7 Å in both phases. No larger or smaller molecule was tried in the vapour. Every method shares rev-vdW-DF2's harmonic vibrations. The crystal has no thermal expansion or disorder, which overstates the entropy of sublimation and the pressure. The gas is ideal, with one conformer and any mirror image. Above its melting point the real pressure is the liquid's, which is lower. The vibrations come from finite differences, of 0.007 Å in the gas and 0.007 Å in the crystal, in a cell of 248 atoms at one k-point, with Phonopy and no dipole–dipole correction. Imaginary modes count as real, and none as under 8 cm⁻¹. By our own approximation, each group that can turn has a weak further spring, so that its entropy tends to a free rotor's and doesn't grow without limit.", "known_errors": ["In a check against measurements, rev-vdW-DF2 met our marks for enthalpies and temperatures, but missed our mark for changes between like compounds. They're mostly halides, carbonyls, cyclopentadienyls and β-diketonates, with no amide or alkoxide. Some vibrations, single points and gases' shapes were redone after its first scores.", "On 69 measured crystals the enthalpy's mean error was 13% in rev-vdW-DF2, 13% in r²SCAN-D4, 19% in r²SCAN+rVV10 and 11% in PBE0-D4, with biases of +8%, +3%, +17% and +3%. Part of that is the measurements', as two of one compound differ by 13% on average, in the 39 that have several. In rev-vdW-DF2 the change between 92 like pairs was off by 14 kJ/mol (81% of its mean size), with the right sign in 40 of the 53 changes of 10 kJ/mol or more.", "On 29, the kelvins at which a measured pressure is reached were off by 8%, 12%, 8% and 12%, in that order of methods, and the pressures by a mean 1.0, 1.6, 1.0 and 1.7 powers of ten. For the 16 metal-organics, hypothetical packings included, log10 of the calculated pressure over the measured one averaged +1.2, +1.9, +0.1 and +2.4, and 9 M(acac)3's entropies of sublimation were 12 to 20% too high, which r²SCAN+rVV10's high enthalpies offset.", "Hypothetical packings were off by 24% in 25 enthalpies and 15% in 6 temperatures, in rev-vdW-DF2. The worst temperature, ZrBr4's, was off by -44%.", "A second DFT program, our DFT code, repeated 44 early crystals' static energies on the same structures. It differed by a mean 1.5% in r²SCAN+rVV10, but was always lower in rev-vdW-DF2: by 4 to 7% for compounds with carbon, and by up to 18% for halides.", "In small crystals, 680 eV (six tested) or finer grids (five) moved the static energies by 0.6% at most. Another 3 Å on the least vacuum and the mesh's least repeat (eleven) moved them by up to 0.3%, or 2% in SbI3. A larger cell for the vibrations moved six crystals' entropies by up to 1.6%, and their lowest optical modes by up to 7%, but in 39 whose first cell had forces of over 0.04 eV/Å it moved the entropy by up to 6%, and in 17 of those a low mode by 10 to 58%. ", "For a random 30 early molecules of over 35 atoms, a longer search of the gas's shapes, from another seed, gained at most 0.6 kJ/mol (0.3% of the static energy). "], "spin": {"net_unpaired_electrons": "0", "about": "No other spin of the crystal's own molecule was calculated."}, "sublimation": [{"change": "Mn(C11H12N)(CO)3, crystal → Mn(C11H12N)(CO)3, gas", "static_energy_kJ_per_mol": {"rev-vdW-DF2": 116.7, "r²SCAN-D4": 108.4, "r²SCAN+rVV10": 123.3, "PBE0-D4": 100.9, "range": "22.4 kJ/mol, 20% of their mean size"}, "enthalpy_at_298_K_kJ_per_mol": {"rev-vdW-DF2": 111.6, "r²SCAN-D4": 103.3, "r²SCAN+rVV10": 118.2, "PBE0-D4": 95.8, "range": "22.4 kJ/mol, 21% of their mean size"}, "entropy_at_298_K_and_1_bar_J_per_mol_K": 224, "zero_point_change_kJ_per_mol": -3.8}], "vapour_pressure_over_the_crystal": {"°C": [25, 75, 125, 175], "log10_Pa": {"rev-vdW-DF2": [0.0], "r²SCAN-D4": [-1.4, 1.2, 3.1, 4.6], "r²SCAN+rVV10": [-4.0, -1.0, 1.2, 2.9], "PBE0-D4": [-0.1, 2.3, 4.1, 5.5]}, "K_at_which_it_is_133_Pa_(1_Torr)": {"rev-vdW-DF2": 400, "r²SCAN-D4": 370, "r²SCAN+rVV10": 424, "PBE0-D4": 343, "range": "81 K, 21% of their mean size"}}, "parts_of_the_first_static_energy_kJ_per_mol": {"parting_the_rigid_molecules_in_rev-vdW-DF2": 118.7, "their_relaxing_in_the_gas_in_rev-vdW-DF2": -2.0, "the_D4_term_of_r²SCAN-D4": 63.5, "the_D4_term_of_PBE0-D4": 107.5}, "in_rev-vdW-DF2": {"mean_bonds_Å": {"measured": {"Mn–C": 2.036}, "relaxed_crystal": {"Mn–C": 2.035}, "gas": {"Mn–C": 2.033}}, "crystal": {"density_g_per_cm3": 1.566, "short_contacts_between_molecules_Å": {"C···C": 3.26, "O···H": 2.45, "C···H": 2.88, "Mn···N": 4.2}, "lowest_optical_modes_at_Γ_cm-1": "29 34 49 54 60 62 65 67 77 79 83 90", "space_group": "P-1", "hall_symbol": "-P 1", "cell_Å_and_degrees": [6.905, 7.081, 13.224, 80.212, 81.573, 88.621], "fractional_sites": "Mn 0.2550 0.3157 0.2477; O 0.9473 0.0561 0.3708; O 0.9695 0.6122 0.1835; O 0.2445 0.1316 0.0649; N 0.7137 0.2168 0.1566; C 0.0695 0.1596 0.3220; C 0.0824 0.4928 0.2076; C 0.2504 0.2048 0.1379; C 0.2407 0.6807 0.4456; C 0.2295 0.5037 0.5159; C 0.3265 0.6930 0.3440; C 0.3032 0.3370 0.4851; C 0.7539 0.3194 0.0505; C 0.7262 0.0087 0.1678; C 0.5144 0.4903 0.2122; C 0.4945 0.2013 0.3264; C 0.4111 0.5250 0.3103; C 0.3986 0.3453 0.3814; C 0.5868 0.2962 0.2264; H 0.1767 0.8083 0.4733; H 0.1583 0.5006 0.5957; H 0.3315 0.8288 0.2901; H 0.2914 0.2010 0.5387; H 0.7918 0.4695 0.0499; H 0.6268 0.3160 0.0084; H 0.8787 0.2513 0.0092; H 0.7346 0.9446 0.2486; H 0.8596 0.9699 0.1197; H 0.5988 0.9481 0.1421; H 0.5525 0.5991 0.1439; H 0.5138 0.0523 0.3604"}, "gas": {"Mn(C11H12N)(CO)3": {"search": "The learned potential OrbMol-v2 relaxed 32 shaken starts, with any groups turned, and no other isomer tried. DFT relaxed the shape that it has in the crystal's start, and the potential's lowest. They ended within 0.3 kJ/mol. One ring was then turned halfway to its next atom and it was relaxed again, which gained under 0.3 kJ/mol, if anything.", "ligand_atoms_at_bonding_distance": "Mn has 8 C", "dipole_D": 5.29, "symmetry_within_0.3_Å": {"symmetry_number": 1}, "lowest_modes_cm-1": "25 73 76 80 93 96 101 102 139 148 166 169", "structure_Å": "Mn -0.347 -0.158 0.475; O 0.681 -1.691 2.780; O -1.791 1.810 2.137; O -2.723 -1.876 0.254; N -0.786 -1.045 -2.672; C 0.263 -1.080 1.875; C -1.221 1.022 1.489; C -1.777 -1.190 0.353; C 2.379 2.709 0.815; C 3.190 1.560 1.025; C 1.219 2.643 0.075; C 2.849 0.334 0.499; C -2.071 -0.495 -3.078; C -0.659 -2.495 -2.711; C -0.270 1.003 -1.329; C 1.055 -0.873 -0.984; C 0.848 1.400 -0.504; C 1.671 0.233 -0.290; C -0.052 -0.357 -1.746; H 2.685 3.660 1.254; H 4.099 1.657 1.621; H 0.601 3.529 -0.086; H 3.477 -0.545 0.662; H -1.952 0.552 -3.388; H -2.824 -0.544 -2.268; H -2.444 -1.063 -3.940; H 0.400 -2.779 -2.777; H -1.167 -2.872 -3.608; H -1.104 -2.980 -1.821; H -1.052 1.668 -1.684; H 1.455 -1.882 -1.032"}}}, "run_times": ["r²SCAN single point on a molecule, to choose its spin, in VASP (31 atoms): 50 s on 16 vCPUs (AMD EPYC).", "rev-vdW-DF2 relaxation of a crystal and its cell in VASP (62 atoms): 1,213 s on 16 vCPUs (AMD EPYC).", "rev-vdW-DF2 force constants of a crystal by finite differences in VASP, 9 runs (248 atoms): 2,013 to 3,871 s each on 32 vCPUs (AMD EPYC, Intel Xeon).", "phonons and free energies from the force constants, in Phonopy (62 atoms): 5 s on 4 vCPUs (AMD EPYC).", "single points on a crystal, up to r²SCAN+rVV10, in VASP (62 atoms): 1,764 s on 16 vCPUs (Intel Xeon).", "single points on a crystal, up to PBE0, in VASP (62 atoms): 8,791 s on 32 vCPUs (AMD EPYC).", "rev-vdW-DF2 single point on a molecule in its crystal's shape, in VASP (31 atoms): 160 s on 16 vCPUs (Intel Xeon).", "a search of a molecule's shapes, with the learned potential OrbMol-v2 (31 atoms): 106 s on 8 vCPUs (Intel Xeon).", "rev-vdW-DF2 relaxation of a molecule in VASP, 3 runs (31 atoms): 1,078 to 2,146 s each on 16 vCPUs (AMD EPYC).", "rev-vdW-DF2 force constants of a molecule by finite differences in VASP, 2 runs (31 atoms): 1,655 to 2,391 s each on 16 vCPUs (AMD EPYC).", "single points on a molecule, up to r²SCAN+rVV10, in VASP (31 atoms): 437 s on 16 vCPUs (AMD EPYC).", "single points on a molecule, up to PBE0, in VASP (31 atoms): 240 s on 16 vCPUs (AMD EPYC)."]}